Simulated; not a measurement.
{"formula": "YPdAs2", "space_group": "I4/mmm", "property": "optical response and colour of a metal", "method": {"name": "r²SCAN", "program": "dft", "known_error": "In our tests on 21 metals, its reflectance near 633 nm missed the measured one by 4 percentage points in the median, but by 19 to 28 in copper, TiN and AuAl₂, and in an earlier test by 38 in VN."}, "notes": ["The spectrum is that of independent particles, without local fields or spin–orbit coupling. The free electrons' damping isn't calculated, but taken as 0.1 eV. The transitions between bands are smeared by 0.1 eV, and their lifetimes, which would smooth peaks and dips, are left out.", "A reflectance is a flat surface's at normal incidence, and the colour is that of its mirror reflection in daylight. They and ε are means over polarisations. The film is free-standing and has that mean ε, and the sunlight is AM1.5G. The sphere is far smaller than the wavelength, and a value for a range is a mean over photon energy.", "The lowest plasmon is taken as the first energy at which ε₁ rises through zero with an ε₂ under 2, or under 5 if that zero is sharp. The strongest peak of energy loss can lie far higher. Over 8 eV ε₁ often grazes zero, so the plasmon can be many eV wide, and another zero could have counted. Its energy hasn't been tested against measurement."], "values": {"unscreened_plasma_energy_of_free_electrons_eV": 4.04, "least_unscreened_plasma_energy_over_polarisations_eV": 2.63, "polarisation_of_plasmon_and_onset": "across c", "lowest_plasmon_eV": 16.29, "interband_onset_eV": null, "reflectance_percent": {"450 nm": 50, "550 nm": 49, "633 nm": 54, "650 nm": 56}, "permittivity_at_633_nm": {"ε1": -3.3, "ε2": 11}, "interband_ε2": {"0.5 eV": 109, "0.75 eV": 53, "1 eV": 36, "1.25 eV": 26, "1.5 eV": 12, "2 eV": 11, "3 eV": 11, "5 eV": 6.6}, "plasmonic_quality_−ε1/ε2_at_633_nm": 0.3, "colour_CIELAB": {"L*": 75, "a*": 3, "b*": -1, "C*": 4}, "sunlight_absorbed_by_an_opaque_piece_percent": 38, "daylight_through_a_10_nm_film_percent": 35, "width_of_hyperbolic_range_eV": 0.0, "absorption_of_a_small_sphere_in_water_um2_per_um3": {"400 to 700 nm": 19, "700 to 1350 nm": 5.7}, "mean_interband_ε2_from_800_to_2500_nm": 41}, "structure": {"cell": {"a": 4.059, "c": 19.134}, "sites": [["Y", "4e", 0, 0, 0.1147], ["Pd", "4d", 0, 0.5, 0.25], ["As", "4c", 0, 0.5, 0], ["As", "4e", 0, 0, 0.331]], "relaxed_in": "r²SCAN", "starting_structure": "a calculated one from the Alexandria database"}, "ground_state": {"method": "r²SCAN", "program": "dft", "energy_above_hull_meV_per_atom": 144, "magnetic_order": "none"}, "notes_on_the_results": {"notes": ["The free electrons' plasma energy is 4.04 eV (4.6 across c and 2.6 along c). The plasmon is given for light polarised across c, where the crystal conducts best. That polarisation's ε₁ first rises through zero at 5.17 eV, but with an ε₂ of 5.4 that is too damped to count as a plasmon. The lowest zero that is sharp, or has little loss, is the plasmon at 16.29 eV.", "Up to 8 eV, the mean ε₂ of the transitions between bands has a local peak of 14 at 2.6 eV. For light polarised across c, the ε₂ of the transitions between bands is already over 1 at 0.3 eV, the lowest energy that is looked at, so no onset is given. A clear window, in which it stays under 1 just above the plasmon, is looked for only where the plasmon lies under 5 eV.", "At 633 nm, by axis, ε is −7.0 + 11i across c and 4.0 + 12i along c. Depending on the polarisation, it reflects 60% across c and 41% along c, a contrast of 19 points.", "The absorption of a small sphere of it in water has no strong, clear peak between 0.5 and 5 eV, but rises to 65 μm² per μm³ by 5 eV. The sphere's plasmon needs ε₁ near −3.5 and a small ε₂.", "From 1.35 eV to 5.17 eV, ε₁ is negative for one polarisation and positive for another, and that is the widest of several such stretches. But to count as hyperbolic it has to be larger in size than ε₂ in both, and no such range is 0.05 eV wide. Within that stretch it comes nearest at 1.64 eV, where ε is −17 + 11i across c and 6.3 + 11i along c."]}, "run_times": {"this_property": ["r²SCAN single point with independent-particle optics (8 atoms, 512 k-points, 126 bands, k·p interpolation between the k-points): 48 s on 4 vCPUs (AMD EPYC)."]}}